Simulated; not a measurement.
{"formula": "Ta4Mo3Cr", "space_group": "P4/mmm", "property": "magnetic ground state among collinear orders", "method": {"name": "r²SCAN", "program": "dft", "known_error": "On metals of V to Ni other than oxides and halides in our tests, it told rightly whether a magnet has a net moment or is an antiferromagnet in 82 of 96, made strong magnets' net moments 14% too large on average, and gave moments to 13 of 22 that have no magnetic order. Its competing phases and elements may have used any of our builds. Put on one zero, their energies agreed within 0.13 meV per atom in nine of ten, but about one magnetic run in fifty ended in another state."}, "notes": ["The moments are spins alone, and a site's is that within a sphere whose radius is about 0.4 of its atom's shortest bond.", "A label such as Ta2 counts that element's sites, in the structure's order.", "The values with spin–orbit coupling rest on a further run, with no atom moved and the spins started along c. All the others leave it out.", "Moments that are too large can reverse the polarisation's sign, as they do in iron.", "r²SCAN puts the magnetic metals Cr, Fe and Co too low in energy beside many of their compounds, so one that has been made can seem unstable, most of all where that element is among its competing phases.", "In our tests r²SCAN made most magnetic metals' net moments too large, a few by over half. A weak moment can be several times too large, and even a large one may not be real."], "caution": "Some of these results are doubtful; see the notes after them.", "values": {"magnetic_order": "ferromagnetic", "kind_of_order_is_decided_in_this_method": false, "net_moment_μB_per_formula_unit": 0.71, "magnetisation_T": 0.064, "site_moments_μB": {"Ta2": -0.14, "Mo1": -0.05, "Cr": 1.05}, "spin_polarisation_at_fermi_level_percent": -21, "with_spin_orbit": {"sizes_of_spin_moments_μB": {"Cr": 1.01}, "net_spin_moment_μB_per_formula_unit": 0.63}, "without_it_on_the_same_k_points": {"sizes_of_spin_moments_μB": {"Cr": 1.05}, "net_spin_moment_μB_per_formula_unit": 0.71}, "list_of_orders": [{"order": "parallel spins", "energy_meV_per_magnetic_atom": 0}, {"order": "spins opposed in none of the Cr–Cr pairs at 3.19 Å, none at 4.51 Å and all at 12.74 Å", "energy_meV_per_magnetic_atom": 1.5}, {"order": "spins opposed in 1/4 of the Cr–Cr pairs at 3.19 Å, half at 4.51 Å and none at 12.74 Å", "energy_meV_per_magnetic_atom": 7.2}, {"order": "spins opposed in half of the Cr–Cr pairs at 3.19 Å, all at 4.51 Å and none at 12.74 Å", "energy_meV_per_magnetic_atom": 12.4}]}, "structure": {"cell": {"a": 3.191, "c": 12.742}, "sites": [["Ta", "2g", 0, 0, 0.127], ["Ta", "2g", 0, 0, 0.3799], ["Mo", "1c", 0.5, 0.5, 0], ["Mo", "2h", 0.5, 0.5, 0.2542], ["Cr", "1d", 0.5, 0.5, 0.5]], "relaxed_in": "r²SCAN", "starting_structure": "a calculated one from the Alexandria database"}, "ground_state": {"method": "r²SCAN", "program": "dft", "energy_above_hull_meV_per_atom": 49}, "notes_on_the_results": {"notes": ["By their coarse meshes of k-points, the list's energies can be several meV off.", "The polarisation is averaged over about 0.1 eV, and is negative since it favours the minority spin.", "The magnetic order is undecided, since the lowest states are too close to rank with confidence. One of them has opposed spins and no net moment, and the values are for another.", "This is the lowest state found from 13 collinear starts. The list's distances and energies, per Cr, are from rougher runs with fewer k-points, on the structure relaxed from parallel spins. With the two compared states relaxed and with the full k-points, the best other state (spins opposed in 1/4 of the pairs at 3.19 Å, half at 4.51 Å and none at 12.74 Å) lies 0.6 meV per Cr higher. The list leaves out further states, from +16.0 up."]}}